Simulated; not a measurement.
{"formula": "Y4Ga2O", "space_group": "P2_1/m", "property": "electric field gradients and quadrupole couplings", "method": {"name": "r²SCAN", "program": "dft", "known_error": "These runs use the DFT code's usual PAW data, as the ground state did."}, "notes": ["The gradients are for atoms at rest. Vzz is the tensor's principal value of largest size. A coupling is the size of eQVzz/h, for the isotope's tabulated quadrupole moment Q (Stone, IAEA, INDC(NDS)-0833, 2021). A site's number counts its element's sites in the structure's order.", "The gradients are those of the magnetic state, whose order, uneven filling of the orbitals or slight distortion can give a site a gradient or an asymmetry that the structure's symmetry forbids. Where it makes a site's atoms differ, the largest is given. An NQR line leaves out the hyperfine field of that order, which would split it."], "caution": "Some of these results are doubtful; see the notes after them.", "values": {"sites": {"Y1": {"Vzz_1e21_V_per_m2": -12.0, "asymmetry": 0.34}, "Y2": {"Vzz_1e21_V_per_m2": -11.4, "asymmetry": 0.55}, "Y3": {"Vzz_1e21_V_per_m2": -4.84, "asymmetry": 0.49}, "Ga1": {"Vzz_1e21_V_per_m2": -2.66, "asymmetry": 0.71, "Vzz_axis": "at 31° to its shortest bond (to Y)", "isotope": "69Ga", "quadrupole_coupling_size_MHz": 11.0, "highest_NQR_line_MHz": 5.95}, "Ga2": {"Vzz_1e21_V_per_m2": 4.94, "asymmetry": 0.69, "Vzz_axis": "at 51° to its shortest bond (to Y)", "isotope": "69Ga", "quadrupole_coupling_size_MHz": 20.4, "highest_NQR_line_MHz": 11.0}, "O": {"Vzz_1e21_V_per_m2": 0.48, "asymmetry": 0.49, "isotope": "17O", "quadrupole_coupling_size_MHz": 0.295, "highest_NQR_line_MHz": 0.085}}}, "structure": {"cell": {"a": 6.399, "b": 6.742, "c": 8.376, "beta": 109.05}, "sites": [["Y", "2e", 0.0637, 0.25, 0.3643], ["Y", "2e", 0.0975, 0.25, 0.9247], ["Y", "4f", 0.4919, 0.5039, 0.7388], ["Ga", "2e", 0.6996, 0.25, 0.0381], ["Ga", "2e", 0.7633, 0.25, 0.5718], ["O", "2e", 0.2691, 0.25, 0.1981]], "relaxed_in": "r²SCAN", "starting_structure": "a calculated one from the Alexandria database"}, "ground_state": {"method": "r²SCAN", "program": "dft", "energy_above_hull_meV_per_atom": 60, "magnetic_order": "ferromagnetic", "kind_of_order_is_decided_in_this_method": false}, "notes_on_the_results": {"notes": ["At Y1, Y2, Y3 and O, a coarser mesh of k-points may change the gradient by up to a quarter, or by 0.04 × 10²¹ V/m² where it is small.", "The remaining notes are on the crystal's structure and ground state.", "The magnetic order is undecided, since no order with opposed spins was tried. DFT often gives a metal weak moments that the real one lacks, so this one's may not be real."]}, "run_times": {"this_property": ["r²SCAN single point with electric field gradients (14 atoms, 540 k-points, spin-polarised): 2.1 min on 16 vCPUs (Intel Xeon).", "r²SCAN single point with electric field gradients on a coarser k-mesh as a check (14 atoms, 240 k-points, spin-polarised): 2.5 min on 16 vCPUs (Intel Xeon).", "Together these used 74 vCPU-minutes."]}}